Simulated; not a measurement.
{"formula": "CaNi2P2", "space_group": "I4/mmm", "property": "plasma frequency and Fermi velocity", "method": {"name": "r²SCAN", "program": "The DFT code and BoltzTraP2 26.3.1", "known_error": "In our tests on 28 metals, its plasma frequencies missed the measured ones by 13% in the median and were mostly too high, most of all in the magnets Fe and FeSn, at 1.7 and 2.6 times the measured."}, "notes": ["BoltzTraP2 interpolated the bands from 264 irreducible k-points. The sums over the Fermi surface are at 300 K, without spin–orbit coupling. The plasma frequency is Drude's, unscreened. All electrons are taken to have one mean free path λ, which isn't calculated. Correlations that make electrons heavier are left out."], "values": {"plasma_frequency_eV": 4.74, "rms_fermi_velocity_1e5_m_per_s": 5.49, "resistivity_times_mean_free_path_1e-16_ohm_m2": 12.2, "lowest_plasma_frequency_eV": 4.39, "highest_plasma_frequency_eV": 5.36, "resistivity_times_mean_free_path_along_best_axis_1e-16_ohm_m2": 10.1, "resistivity_times_mean_free_path_along_worst_axis_1e-16_ohm_m2": 13.7}, "structure": {"cell": {"a": 3.891, "c": 9.311}, "sites": [["Ca", "2a", 0, 0, 0], ["Ni", "4d", 0, 0.5, 0.25], ["P", "4e", 0, 0, 0.3751]], "relaxed_in": "r²SCAN", "starting_structure": "a calculated one from the Materials Project"}, "ground_state": {"method": "r²SCAN", "program": "dft", "energy_above_hull_meV_per_atom": 0, "magnetic_order": "none"}, "notes_on_the_results": {"notes": ["The plasma frequency is 4.39 eV in the ab plane and 5.36 along c, with a root mean square of 4.74.", "The resistivity times λ is 13.7 × 10⁻¹⁶ Ω m² in the ab plane and 10.1 along c, with a harmonic mean of 12.2."]}, "run_times": {"this_property": ["r²SCAN single point with band energies, 3 runs (5 atoms, 600 k-points): from 8 s (bands at 264 k-points) to 15 s (bands at 320 k-points) on 4 vCPUs, summing to 32 s.", "BoltzTraP2, band interpolation and Boltzmann transport, 2 runs (5 atoms, 3 bands): 4 s (108 irreducible k-points) and 5 s (264 irreducible k-points) on 4 vCPUs (Intel Xeon).", "Together these used 2.7 vCPU-minutes."]}}